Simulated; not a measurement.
{"formula": "Ce(HCO2)3", "space_group": "R3m", "property": "refractive index and optical absorption", "method": {"name": "r²SCAN+U by independent particles, moved to HSE06's gap, without excitons, local fields, phonons or spin–orbit coupling", "program": "dft", "known_error": "We have no test on magnets, and in our tests on 54 other crystals with direct gaps over 1.2 eV, it missed the refractive index measured below the gap by 3% on average."}, "notes": ["Spin–orbit coupling, which is left out, splits a partly filled f shell, and may change the gap and this spectrum markedly.", "The onsets share the error of HSE06's gap. We have no test on such magnets, and in our tests on 44 magnetic insulators of 3d metals HSE06 missed the measured gap by 0.7 eV on average.", "Coordinates of k are in the reciprocal axes of the conventional cell.", "The remaining notes are on the crystal's structure and ground state.", "In our tests on UO₂, CeO₂ and CeF₃, the gap in r²SCAN+U was about 1 to 3 eV too narrow (against the measured gaps in Chen and Kaltsoyannis, J. Phys. Chem. C 126, 11426, 2022; Lukens et al., Chemical Science, 2023; and Itoh et al., Journal of Luminescence, 2009).", "r²SCAN+U can choose the wrong magnetic order, or give one to a crystal that really has none."], "caution": "Some of these results are doubtful; see the notes after them.", "structure": {"cell": {"a": 10.676, "c": 4.128}, "sites": [["Ce", "3a", 0, 0, 0], ["H", "9b", 0.1617, 0.8383, 0.461], ["C", "9b", 0.1804, 0.8196, 0.2085], ["O", "9b", 0.1345, 0.8655, 0.9859], ["O", "9b", 0.2482, 0.7518, 0.1637]], "relaxed_in": "r²SCAN+U (U = 1 eV on Ce)", "starting_structure": "a measured one from the Crystallography Open Database"}, "values": {"refractive_index_at_long_wavelengths": 1.66, "electronic_permittivity": 2.75, "refractive_index_at_589_nm": 1.67, "refractive_index_at_589_nm_by_polarisation": {"across c": 1.68, "along c": 1.66}, "birefringence_at_long_wavelengths": 0.013, "birefringence_at_589_nm": 0.016, "abbe_number": 62, "onset_of_direct_absorption_at_1_per_μm_eV": 4.41, "onset_above_band_gap_eV": 0.08, "onset_of_direct_absorption_at_10_per_μm_eV": 7.35, "direct_absorption_at_589_nm_per_μm": 0, "efficiency_of_an_ideal_solar_cell_0.5_μm_thick_by_direct_absorption_percent": 0.0}, "ground_state": {"method": "r²SCAN+U", "program": "dft", "energy_above_hull_meV_per_atom": 121, "magnetic_order": "ferromagnetic", "kind_of_order_is_decided_in_this_method": false}, "notes_on_the_results": {"notes": ["Every transition is moved up by 2.40 eV, which makes the least direct gap 4.40 eV, as in HSE06. The band gap in HSE06 is 4.33 eV, and without phonons nothing is absorbed between the two.", "The transition across r²SCAN+U's least direct gap, at the zone-boundary point k = (0.5, 0, 0.5), is forbidden or nearly so: its Kane energy 2|p|²/m is under 0.01 eV. No transition at that point up to 3.0 eV higher has a mean Kane energy of 1 eV.", "Up to 11 eV, the mean ε₂, smoothed, has peaks of 3.3 at 9.0 eV and 2.3 at 10.2 eV.", "The shift exceeds the gap that it corrects, so the strength of the absorption near the edge is uncertain. Where that absorption is strong, the index is uncertain too, even at long wavelengths. In a magnet one shift for all transitions is crude, and those within an ion's own shell, which colour many such crystals, are missing. Its magnetic order, with its orbitals, has less symmetry than the given structure, and so adds to any difference between polarisations. Domains, or warmth, would average that part out. r²SCAN+U misplaces the f levels of Ce, so the transitions from or to them are unreliable.", "The remaining notes are on the crystal's structure and ground state.", "The magnetic order is undecided, since the lowest states are too close to rank with confidence.", "The gap depends on the order: in r²SCAN+U and on the same k-points, another state, with opposed spins and no net moment, has a gap that is 0.07 eV wider."]}, "run_times": {"this_property": ["HSE06 single point with band energies (13 atoms, 54 k-points, bands at 3 k-points, spin-polarised): 78 s on 16 vCPUs (AMD EPYC).", "r²SCAN+U single point with independent-particle optics, 2 runs (13 atoms, 320 k-points, spin-polarised): 34 s (1 k-point for the optics, 30 empty bands) and 1.9 min (45 empty bands) on 16 vCPUs (AMD EPYC).", "Together these used 61 vCPU-minutes."]}}